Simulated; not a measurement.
{"formula": "Cs2In2Cl5", "space_group": "Imma", "property": "electric field gradients and quadrupole couplings", "method": {"name": "r²SCAN+rVV10", "program": "dft", "known_error": "In our tests on 74 crystals, 83 quadrupole couplings of various elements lay typically 10% from the measured ones, and within 25% four times in five, though small ones can be far off."}, "notes": ["The gradients are for atoms at rest. Vzz is the tensor's principal value of largest size. A coupling is the size of eQVzz/h, for the isotope's tabulated quadrupole moment Q (Stone, IAEA, INDC(NDS)-0833, 2021). A site's number counts its element's sites in the structure's order.", "Spin–orbit coupling is left out, which can move the gradients at and beside In. In our tests it moved some heavy elements' by next to nothing, and Bi's in Bi₂Se₃ by over half.", "At Cs, In1 and In2, a coarser mesh of k-points may change the gradient by up to a quarter, or by 0.04 × 10²¹ V/m² where it is small."], "values": {"sites": {"Cs": {"Vzz_1e21_V_per_m2": 2.92, "asymmetry": 0.67, "isotope": "133Cs", "quadrupole_coupling_size_MHz": 0.242, "highest_NQR_line_MHz": 0.049}, "In1": {"Vzz_1e21_V_per_m2": 3.21, "asymmetry": 0.18, "isotope": "115In", "quadrupole_coupling_size_MHz": 59.9, "highest_NQR_line_MHz": 9.96}, "In2": {"Vzz_1e21_V_per_m2": 5.77, "asymmetry": 0.69, "isotope": "115In", "quadrupole_coupling_size_MHz": 108, "highest_NQR_line_MHz": 17.2}, "Cl1": {"Vzz_1e21_V_per_m2": 9.84, "asymmetry": 0.04, "Vzz_axis": "towards a neighbouring In", "isotope": "35Cl", "quadrupole_coupling_size_MHz": 19.4, "highest_NQR_line_MHz": 9.72}, "Cl2": {"Vzz_1e21_V_per_m2": 14.0, "asymmetry": 0.03, "Vzz_axis": "towards a neighbouring In", "isotope": "35Cl", "quadrupole_coupling_size_MHz": 27.6, "highest_NQR_line_MHz": 13.8}, "Cl3": {"Vzz_1e21_V_per_m2": 7.53, "asymmetry": 0.08, "Vzz_axis": "along b (towards a neighbouring In)", "isotope": "35Cl", "quadrupole_coupling_size_MHz": 14.9, "highest_NQR_line_MHz": 7.44}}}, "structure": {"cell": {"a": 7.479, "b": 22.562, "c": 7.338}, "sites": [["Cs", "8h", 0, 0.1193, 0.4831], ["In", "4a", 0, 0, 0], ["In", "4e", 0, 0.25, 0.966], ["Cl", "4c", 0.25, 0.25, 0.25], ["Cl", "8g", 0.25, 0.0004, 0.25], ["Cl", "8h", 0, 0.1215, 0.9946]], "relaxed_in": "r²SCAN+rVV10", "starting_structure": "a calculated one from the Alexandria database"}, "ground_state": {"method": "r²SCAN+rVV10", "program": "dft", "energy_above_hull_meV_per_atom": 90, "magnetic_order": "none"}, "notes_on_the_results": {"notes": ["By Löwdin's projections, Cl1's p orbital along the axis of Vzz holds 1.68 electrons, and the two across it 1.89 each on average; Cl2's p orbital along the axis of Vzz holds 1.63 electrons, and the two across it 1.88 each on average; Cl3's p orbital along the axis of Vzz holds 1.71 electrons, and the two across it 1.87 each on average. These counts move charge from anions to cations, so they compare only between sites with like neighbours, and to about 0.03 electron. In our tests such counts followed large changes of a gradient, but not always those of about 10%.", "The remaining notes are on the crystal's structure and ground state.", "The crystal's relaxation began in space group Ima2 with 18 atoms in the primitive cell, and ended within 0.03 Å of the higher symmetry of space group Imma."]}, "run_times": {"this_property": ["r²SCAN+rVV10 single point with electric field gradients, 2 runs (18 atoms): 22 s (288 k-points) and 43 s (147 k-points) on 16 vCPUs.", "r²SCAN+rVV10 single point (18 atoms, 147 k-points): 56 s on 16 vCPUs (Intel Xeon).", "Together these used 32 vCPU-minutes."]}}